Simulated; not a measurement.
{"formula": "TaV3Te8", "space_group": "P-6m2", "property": "relaxed structure and formation energy", "method": {"name": "r²SCAN+rVV10", "program": "dft", "known_error": "On layered crystals in our tests, it missed measured formation enthalpies by 0.08 eV per atom and volumes by 1.9% on average. Its competing phases and elements may have used any of our builds. Put on one zero, their energies agreed within 0.13 meV per atom in nine of ten, but about one magnetic run in fifty ended in another state."}, "notes": ["A learned potential took the relaxation's first steps, and DFT finished it. No distortion of lower symmetry was looked for, except any that an order of spins or orbitals brings, so the crystal may be unstable against one.", "The values with spin–orbit coupling rest on a further run, with no atom moved and the spins started along c. All the others leave it out.", "The hull is built from a list of measured and predicted phases of these elements, in the same method. Most of those were relaxed by a learned potential and then loosely by DFT, which in a few left the potential's cell as it was.", "In our tests the cohesive energies of 22 transition metals missed by 0.4 eV per atom on average, and a compound carries its elements' errors in proportion.", "The states at the Fermi level are averaged over about 0.1 eV.", "A label such as V1 counts that element's sites, in the structure's order.", "The formation energy is relative to bcc Ta, bcc V and trigonal Te.", "r²SCAN+rVV10 can give a metal moments that are too large, or that the real one lacks, and can choose the wrong order."], "caution": "Some of these results are doubtful; see the notes after them.", "values": {"formation_energy_eV_per_atom": -0.406, "energy_above_hull_meV_per_atom": 111, "cohesive_energy_eV_per_atom": 4.0, "band_gap_eV": 0.0, "states_at_fermi_level_per_eV_per_atom": 0.3, "unenhanced_sommerfeld_coefficient_mJ_per_K2_per_mol_of_atoms": 0.72, "density_g_per_cm3": 7.11, "volume_Å3_per_atom": 26.35, "magnetic_order": "ferrimagnetic", "kind_of_order_is_decided_in_this_method": false, "net_moment_μB_per_formula_unit": 1.79, "formation_energy_with_spin_orbit_eV_per_atom": -0.401, "band_gap_with_spin_orbit_eV": 0.0, "states_at_fermi_level_with_spin_orbit_per_eV_per_atom": 0.42, "dimensions_of_bonding": 2, "is_polar": false, "nearest_neighbours_Å": {"V–Te": 2.71, "Ta–Te": 2.79}, "neighbours": {"Ta": "6 Te at 2.79 Å and 6 Ta at 3.65 Å [TaTe₆ trigonal prism]", "V1 and V2": "6 Te at 2.71 to 2.72 Å [VTe₆ trigonal prism]", "Te1, Te3 and Te4": "3 V at 2.71 to 2.72 Å", "Te2": "3 Ta at 2.79 Å"}, "shortest_distances_of_other_pairs_Å": {"V–V": 3.65}, "lowest_mixture_of_other_formulas": [{"formula": "VTe2", "space_group": "Pa-3", "share_of_atoms": 0.75, "formation_energy_eV_per_atom": -0.547, "structure_is_by_analogy": true}, {"formula": "TaTe2", "space_group": "C2/m", "share_of_atoms": 0.25, "formation_energy_eV_per_atom": -0.428, "structure_is_from": "the Materials Project"}], "energy_above_that_mixture_meV_per_atom": 111}, "structure": {"cell": {"a": 3.65, "c": 27.404}, "sites": [["Ta", "1a", 0, 0, 0], ["V", "1d", "1/3", "2/3", 0.5], ["V", "2g", 0, 0, 0.2522], ["Te", "2g", 0, 0, 0.4374], ["Te", "2h", "1/3", "2/3", 0.0667], ["Te", "2i", "2/3", "1/3", 0.1899], ["Te", "2i", "2/3", "1/3", 0.3149]], "relaxed_in": "r²SCAN+rVV10", "before_relaxation": {"source": "a calculated one, made by putting other elements into a structure from the Materials Project or the Crystallography Open Database and relaxing it with the learned potential PET-OMat", "space_group": "P-6m2", "cell": {"a": 3.622, "c": 28.317}, "sites": [["Ta", "1a", 0, 0, 0], ["V", "1d", "1/3", "2/3", 0.5], ["V", "2g", 0, 0, 0.2454], ["Te", "2g", 0, 0, 0.4384], ["Te", "2h", "1/3", "2/3", 0.0655], ["Te", "2i", "2/3", "1/3", 0.1841], ["Te", "2i", "2/3", "1/3", 0.307]]}}, "notes_on_the_results": {"notes": ["Through its 6 Te, Ta shares edges with 6 Ta. Through its 6 Te, each V shares edges with 6 V.", "The strongest bonds, judged by their lengths, form layers, and the shortest contact between those is Te–Te at 3.96 Å.", "Another structure of this formula, one from Alexandria in space group C2, lies 37 meV per atom below the crystal. That structure has a formation energy of −0.443 eV per atom and 26.9 Å³ per atom, and is listed with 12 atoms in its primitive cell. On its own mesh of k-points, that structure's gap is zero in r²SCAN+rVV10 (a full calculation may find another magnetic order, and a gap that differs by about 1 eV).", "The magnetic order is undecided, since the lowest states are too close to rank with confidence."]}, "run_times": {"relaxation_and_ground_state": ["r²SCAN+rVV10 single point, 10 runs (spin-polarised): from 9 s (12 atoms, 49 k-points) to 4.3 min (48 atoms, 72 k-points, light settings) on 16 vCPUs, summing to 12 min.", "r²SCAN+rVV10 single point, 5 runs (light settings): from 45 s (12 atoms, 242 k-points, spin-polarised) to 92 s (24 atoms, 121 k-points, spin-polarised) on 4 vCPUs (Intel Xeon), summing to 5.7 min.", "r²SCAN+rVV10 single point, 3 runs (24 atoms, 144 k-points, spin-polarised, light settings): 6 to 7 s each on one H100 GPU, summing to 20 s.", "r²SCAN+rVV10 relaxation (12 atoms, 242 k-points, spin-polarised, 8 steps): 4.0 min on 4 vCPUs (Intel Xeon 6975P-C).", "r²SCAN+rVV10 relaxation (12 atoms, 392 k-points, spin-polarised, 2 steps): 32 s on 16 vCPUs (AMD EPYC).", "r²SCAN+rVV10 relaxation, 2 runs (spin-polarised, 4 steps): 6 s (12 atoms, 392 k-points) and 7 s (24 atoms, 196 k-points) on one H100 GPU.", "r²SCAN+rVV10 single point with band energies (12 atoms, 392 k-points, bands at 88 k-points, spin-polarised): 2.0 min on 4 vCPUs (AMD EPYC 9R45).", "r²SCAN+rVV10 single point with density of states (12 atoms, 128 k-points, 1,024-point k-mesh for the density of states, spin-polarised): 4 s on one H100 GPU.", "r²SCAN+rVV10+SOC single point with density of states (12 atoms, 128 k-points, 1,024-point k-mesh for the density of states): 39 s on one H100 GPU.", "Together these used 4.1 vCPU-hours and 75 s of an H100."]}}